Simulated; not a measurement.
{"material": "amorphous B₀.₉Si₀.₁O₁.₅₅ on Ge₇Sn", "family": "amorphous insulators on silicon, germanium and other cubic channels", "design": {"channel": "Ge7Sn", "host": "B", "guest": "Si", "share": 0.1, "nitrogen": 0}, "what": "one cell of amorphous B₀.₉Si₀.₁O₁.₅₅", "formula": "B46O79Si5", "method": "Quenched from the melt with the learned potential PET-MAD, which also gave the vibrations, and relaxed with its cell in r²SCAN (our DFT code). The gap with vibrations is from one snapshot, so its difference from the gap at rest is noisy. A gap is at Γ. It passes over one filled level for every 20 anions, and up to as many empty ones that are spread over fewer than ten atoms. The optical permittivity is from r²SCAN in VASP.", "check_against_measurements": {"summary": "This method failed its check, against internal photoemission from one group on 12 channels and photoemission from seven groups on silicon. Between channels, a change in the insulator's conduction edge over the channel's valence edge was 0.68 eV off (root mean square), where 0.5 was allowed and predicting no change gives 0.70. A change of insulator was 0.69 eV off for electrons, against 0.64, and 0.87 for holes, against 0.92. Without silica, both were about twice as far off as predicting no change. Against internal photoemission, the conduction edges of insulators other than silica lay 0.5 eV too low on silicon, on average, and 0.5 eV too high on germanium. Barriers for holes were 0.7 eV too high on average, and Al₂O₃'s and HfO₂'s on silicon 0.9 to 2.3 eV too high. Nine of the alloy channels weren't compared, SiGe among them. The channel's gap, which the barrier for electrons subtracts, is unchecked, as are the density, the permittivity and the bonds.", "properties": {}}, "caveats": ["By our own rule, a cell is partly crystallised if its cations' strongest Bragg peak is over half a perfect crystal's. Glassy ones have 0.15 to 0.4 of it, and some lie between.", "The hybrid's gaps of these glasses can miss those of real films by about 2 eV either way. Silica's is 9.9 eV against a measured 8.9 (Afanas'ev and Stesmans, 2000)."], "quench_ps": 14.1, "partly_crystallised": false, "density_g_cm3": 1.577, "optical_permittivity_zz": 1.941, "gap_ev": {"r2scan": 6.584, "hse06": 7.578, "dielectric_dependent_pbe0": 10.973, "dielectric_dependent_pbe0_with_vibrations": 10.587}, "cations": {"B": {"anions_around": 3.022, "median_bond_angstrom": 1.367}, "Si": {"anions_around": 4.0, "median_bond_angstrom": 1.619}}, "largest_force_left_ev_angstrom": 0.027, "structure_from_learned_potential": {"lattice_angstrom": [[12.629, 0.0, 0.0], [0.0, 12.629, 0.0], [0.0, 0.0, 12.629]], "sites_fractional": [["Si", 0.5666, 0.7325, 0.3606], ["O", 0.5263, 0.4558, 0.4319], ["O", 0.4799, 0.5781, 0.8396], ["B", 0.9787, 0.571, 0.5954], ["B", 0.5256, 0.9016, 0.602], ["B", 0.8835, 0.5468, 0.1497], ["O", 0.2782, 0.2262, 0.8295], ["O", 0.7918, 0.5031, 0.187], ["Si", 0.6373, 0.801, 0.1556], ["O", 0.2439, 0.0827, 0.715], ["O", 0.9961, 0.4869, 0.5287], ["B", 0.1548, 0.8197, 0.1784], ["O", 0.4681, 0.8125, 0.5838], ["O", 0.7553, 0.5777, 0.6701], ["Si", 0.9764, 0.2033, 0.2436], ["O", 0.4252, 0.2109, 0.2943], ["O", 0.599, 0.7161, 0.867], ["O", 0.9303, 0.8688, 0.0088], ["B", 0.4059, 0.7816, 0.5002], ["O", 0.491, 0.3603, 0.5876], ["O", 0.3293, 0.4512, 0.6918], ["O", 0.4627, 0.417, 0.1581], ["B", 0.3556, 0.3071, 0.8699], ["O", 0.0097, 0.2231, 0.9721], ["O", 0.4492, 0.7434, 0.4097], ["B", 0.9871, 0.4108, 0.2378], ["O", 0.0411, 0.5866, 0.6829], ["B", 0.237, 0.3356, 0.1141], ["O", 0.2985, 0.879, 0.9404], ["O", 0.5897, 0.4508, 0.9245], ["B", 0.6967, 0.938, 0.6895], ["O", 0.1777, 0.8158, 0.2839], ["B", 0.0334, 0.8529, 0.0388], ["B", 0.7981, 0.6972, 0.0703], ["Si", 0.4057, 0.3504, 0.6792], ["B", 0.6729, 0.5102, 0.6607], ["O", 0.8263, 0.1872, 0.9492], ["B", 0.5078, 0.0526, 0.4571], ["B", 0.7617, 0.2707, 0.943], ["O", 0.8794, 0.1232, 0.2655], ["B", 0.5548, 0.4269, 0.5308], ["B", 0.6495, 0.7408, 0.9581], ["B", 0.5085, 0.0184, 0.9161], ["O", 0.4445, 0.3098, 0.7918], ["B", 0.4224, 0.1816, 0.009], ["O", 0.0566, 0.4067, 0.3219], ["O", 0.0526, 0.8326, 0.1437], ["O", 0.0512, 0.166, 0.1461], ["B", 0.3816, 0.2204, 0.1953], ["O", 0.9764, 0.5036, 0.1837], ["O", 0.4603, 0.149, 0.4674], ["O", 0.0965, 0.3315, 0.4904], ["O", 0.7538, 0.014, 0.3505], ["B", 0.2327, 0.8687, 0.5205], ["O", 0.6092, 0.4853, 0.7426], ["B", 0.8843, 0.9597, 0.9734], ["B", 0.6642, 0.3751, 0.9302], ["B", 0.9316, 0.87, 0.4006], ["B", 0.4029, 0.2102, 0.397], ["B", 0.928, 0.1527, 0.9603], ["B", 0.2182, 0.8479, 0.0034], ["B", 0.0717, 0.232, 0.0602], ["O", 0.558, 0.7348, 0.2326], ["O", 0.6473, 0.4651, 0.2939], ["O", 0.4408, 0.0965, 0.944], ["B", 0.1129, 0.8328, 0.3681], ["O", 0.9356, 0.968, 0.3522], ["O", 0.4324, 0.1673, 0.1166], ["O", 0.6422, 0.9203, 0.2026], ["O", 0.7552, 0.7474, 0.1571], ["O", 0.6397, 0.8349, 0.3932], ["B", 0.7076, 0.991, 0.8837], ["O", 0.7513, 0.7054, 0.9727], ["O", 0.4745, 0.9199, 0.8863], ["O", 0.508, 0.9927, 0.5462], ["O", 0.2367, 0.8187, 0.1071], ["B", 0.1161, 0.5123, 0.7092], ["B", 0.7905, 0.8415, 0.5532], ["O", 0.1877, 0.5293, 0.7861], ["O", 0.7517, 0.7491, 0.5966], ["O", 0.2492, 0.9348, 0.6051], ["O", 0.1189, 0.4179, 0.6525], ["O", 0.2982, 0.7848, 0.5038], ["B", 0.3752, 0.4674, 0.1089], ["O", 0.6163, 0.5374, 0.1241], ["O", 0.3894, 0.2766, 0.9733], ["B", 0.2748, 0.4631, 0.7885], ["O", 0.3193, 0.2435, 0.6414], ["B", 0.6864, 0.5023, 0.2001], ["O", 0.777, 0.9622, 0.9616], ["O", 0.7396, 0.9741, 0.7811], ["B", 0.5135, 0.5073, 0.1177], ["O", 0.0434, 0.2198, 0.3527], ["O", 0.1495, 0.8861, 0.4561], ["O", 0.8556, 0.8387, 0.4682], ["B", 0.2771, 0.1818, 0.7372], ["O", 0.5943, 0.9046, 0.6847], ["B", 0.4942, 0.6831, 0.8605], ["O", 0.9019, 0.6421, 0.5721], ["O", 0.8837, 0.6319, 0.0835], ["B", 0.5973, 0.5151, 0.3735], ["O", 0.3014, 0.4083, 0.8748], ["O", 0.9326, 0.3207, 0.2091], ["B", 0.0661, 0.3198, 0.3871], ["O", 0.427, 0.5593, 0.0724], ["O", 0.9483, 0.0468, 0.9604], ["O", 0.2845, 0.2666, 0.1823], ["O", 0.5955, 0.7959, 0.0353], ["O", 0.5493, 0.0212, 0.3632], ["O", 0.6954, 0.3168, 0.0197], ["O", 0.7326, 0.3306, 0.8543], ["O", 0.01, 0.8011, 0.3724], ["O", 0.615, 0.0385, 0.911], ["B", 0.8562, 0.0347, 0.3234], ["B", 0.3948, 0.8495, 0.9023], ["O", 0.6512, 0.4636, 0.5652], ["B", 0.0706, 0.4126, 0.5561], ["B", 0.294, 0.2054, 0.5363], ["O", 0.7614, 0.9341, 0.6008], ["B", 0.5614, 0.5068, 0.8354], ["O", 0.3202, 0.2618, 0.4485], ["O", 0.1449, 0.3108, 0.0629], ["O", 0.4082, 0.7455, 0.8736], ["B", 0.2445, 0.0404, 0.6158], ["O", 0.6159, 0.6203, 0.396], ["O", 0.248, 0.1086, 0.5303], ["Si", 0.6479, 0.948, 0.3279], ["O", 0.1152, 0.8568, 0.9679], ["B", 0.8026, 0.6549, 0.6104], ["O", 0.2741, 0.4377, 0.1021]]}, "structure_after_r2scan": {"lattice_angstrom": [[12.659, -0.489, 0.294], [-0.489, 12.227, 0.405], [0.294, 0.405, 12.976]], "sites_fractional": [["Si", 0.5613, 0.7034, 0.3683], ["O", 0.5608, 0.3991, 0.4424], ["O", 0.4777, 0.5801, 0.8247], ["B", 0.0103, 0.5993, 0.631], ["B", 0.5174, 0.8893, 0.5962], ["B", 0.8829, 0.5789, 0.158], ["O", 0.2688, 0.1805, 0.8333], ["O", 0.7933, 0.5322, 0.2131], ["Si", 0.6309, 0.7928, 0.1612], ["O", 0.2325, 0.041, 0.7173], ["O", 0.0046, 0.5187, 0.5611], ["B", 0.1413, 0.8443, 0.1731], ["O", 0.4501, 0.8055, 0.5692], ["O", 0.784, 0.5421, 0.6721], ["Si", 0.965, 0.2343, 0.2592], ["O", 0.4079, 0.2183, 0.2959], ["O", 0.5921, 0.7168, 0.8818], ["O", 0.9241, 0.8861, 0.0056], ["B", 0.3949, 0.765, 0.4901], ["O", 0.5189, 0.3086, 0.6043], ["O", 0.3673, 0.4267, 0.6837], ["O", 0.4811, 0.4034, 0.1176], ["B", 0.3439, 0.2707, 0.8689], ["O", 0.992, 0.2601, 0.9922], ["O", 0.4427, 0.7067, 0.4176], ["B", 0.9825, 0.4512, 0.2498], ["O", 0.0957, 0.6121, 0.6913], ["B", 0.2455, 0.3411, 0.1027], ["O", 0.2925, 0.873, 0.929], ["O", 0.6044, 0.4671, 0.8966], ["B", 0.6777, 0.9193, 0.6911], ["O", 0.1626, 0.8361, 0.2755], ["B", 0.0255, 0.8756, 0.0366], ["B", 0.7945, 0.7157, 0.0654], ["Si", 0.4236, 0.3136, 0.6864], ["B", 0.6882, 0.4887, 0.6568], ["O", 0.8421, 0.2142, 0.8965], ["B", 0.5035, 0.0403, 0.4519], ["B", 0.7726, 0.2904, 0.8977], ["O", 0.8615, 0.1527, 0.2921], ["B", 0.5858, 0.3795, 0.5417], ["B", 0.6414, 0.7441, 0.9675], ["B", 0.5109, 0.0168, 0.9248], ["O", 0.4427, 0.2698, 0.8011], ["B", 0.4092, 0.165, 0.0227], ["O", 0.0411, 0.4503, 0.3362], ["O", 0.0412, 0.8591, 0.1404], ["O", 0.0306, 0.1921, 0.1619], ["B", 0.3699, 0.2214, 0.1984], ["O", 0.9769, 0.5472, 0.1915], ["O", 0.456, 0.1353, 0.4563], ["O", 0.081, 0.3613, 0.4959], ["O", 0.7353, 0.0111, 0.353], ["B", 0.2214, 0.8505, 0.5092], ["O", 0.5982, 0.503, 0.7144], ["B", 0.8797, 0.978, 0.9695], ["B", 0.6756, 0.3911, 0.896], ["B", 0.918, 0.8841, 0.4101], ["B", 0.3984, 0.2055, 0.3982], ["B", 0.9239, 0.183, 0.9554], ["B", 0.2098, 0.8633, 0.9981], ["B", 0.0596, 0.256, 0.072], ["O", 0.5612, 0.7059, 0.2428], ["O", 0.6253, 0.4642, 0.2796], ["O", 0.444, 0.0808, 0.9703], ["B", 0.0969, 0.8429, 0.3605], ["O", 0.9173, 0.9936, 0.3786], ["O", 0.418, 0.1609, 0.1282], ["O", 0.6294, 0.9123, 0.2078], ["O", 0.7524, 0.7593, 0.1519], ["O", 0.6312, 0.8153, 0.3948], ["B", 0.7007, 0.9938, 0.8759], ["O", 0.7459, 0.7224, 0.9735], ["O", 0.4775, 0.9166, 0.8914], ["O", 0.5241, 0.9911, 0.5453], ["O", 0.2244, 0.8425, 0.1021], ["B", 0.1641, 0.5306, 0.6988], ["B", 0.788, 0.828, 0.5703], ["O", 0.2421, 0.5324, 0.7655], ["O", 0.7605, 0.7279, 0.6231], ["O", 0.2343, 0.9027, 0.5991], ["O", 0.1511, 0.4422, 0.6374], ["O", 0.2899, 0.777, 0.4788], ["B", 0.4014, 0.4673, 0.0792], ["O", 0.6442, 0.533, 0.1065], ["O", 0.3627, 0.2491, 0.9758], ["B", 0.304, 0.4446, 0.7718], ["O", 0.3235, 0.2134, 0.6505], ["B", 0.6892, 0.5105, 0.1991], ["O", 0.7773, 0.9725, 0.9434], ["O", 0.7139, 0.9602, 0.7783], ["B", 0.5416, 0.5022, 0.091], ["O", 0.0346, 0.2539, 0.3598], ["O", 0.1363, 0.87, 0.4536], ["O", 0.8529, 0.8294, 0.484], ["B", 0.2705, 0.1417, 0.7425], ["O", 0.5756, 0.8771, 0.6816], ["B", 0.4883, 0.6801, 0.8667], ["O", 0.9326, 0.6691, 0.6395], ["O", 0.8797, 0.6542, 0.077], ["B", 0.6011, 0.4865, 0.3775], ["O", 0.2977, 0.375, 0.8559], ["O", 0.9313, 0.3558, 0.2206], ["B", 0.052, 0.3556, 0.397], ["O", 0.4638, 0.5658, 0.0507], ["O", 0.9416, 0.0752, 0.9704], ["O", 0.2804, 0.2731, 0.179], ["O", 0.5869, 0.7892, 0.0468], ["O", 0.5296, 0.997, 0.3612], ["O", 0.7269, 0.3442, 0.9791], ["O", 0.7207, 0.3376, 0.8142], ["O", 0.9901, 0.8269, 0.3589], ["O", 0.6173, 0.0485, 0.9105], ["B", 0.8385, 0.0519, 0.3419], ["B", 0.3909, 0.8427, 0.9044], ["O", 0.6789, 0.4261, 0.574], ["B", 0.0783, 0.442, 0.563], ["B", 0.2974, 0.1881, 0.547], ["O", 0.7493, 0.9192, 0.6068], ["B", 0.5622, 0.5188, 0.8115], ["O", 0.3286, 0.2561, 0.4631], ["O", 0.1497, 0.3231, 0.0606], ["O", 0.4015, 0.7358, 0.8833], ["B", 0.2336, 0.009, 0.6182], ["O", 0.6083, 0.5911, 0.4109], ["O", 0.2429, 0.0899, 0.5381], ["Si", 0.6331, 0.9349, 0.3291], ["O", 0.1093, 0.8795, 0.9659], ["B", 0.8255, 0.6458, 0.6428], ["O", 0.2978, 0.4432, 0.0758]]}, "run_times": ["r²SCAN and HSE06 on the channel's crystal in our DFT code (8 atoms): 55 s on 16 vCPUs (Intel Xeon).", "melt, quench and vibrations of the glass with PET-MAD, 6 runs (130 atoms): 2,673 to 3,858 s each on 4 vCPUs (AMD EPYC).", "r²SCAN relaxation of the glass in our DFT code, 6 runs (130 atoms): 301 to 851 s each on 16 vCPUs (AMD EPYC).", "levels of the glass in our DFT code, once with HSE06 and twice with dielectric-dependent PBE0, 6 runs (130 atoms): 257 to 444 s each on 16 vCPUs (AMD EPYC).", "melt and quench of the insulator on the channel with PET-MAD, 10 runs (267 atoms): 595 to 1,509 s each on 16 vCPUs (AMD EPYC, Intel Xeon).", "r²SCAN relaxation of the stack in our DFT code, 10 runs (267 atoms): 287 to 730 s each on 16 vCPUs (AMD EPYC, Intel Xeon)."]}